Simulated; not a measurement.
{"formula": "Au10Al2Bi", "space_group": "Fmmm", "property": "Bader charges", "method": {"name": "r²SCAN, with Bader's analysis of the density", "program": "our DFT code", "known_error": "In our tests on over 100 crystals, our DFT code's and VASP's mean charges of an element differed by 0.01 e in the median, and by about 0.3 e at most, in perchlorates, where our DFT code's match a calculation with all the electrons."}, "notes": ["Sites are numbered by element in the order of the structure's list, and are given only where an element's atoms differ by 0.05 e or more.", "A Bader charge is not an oxidation state: in a salt it's usually smaller, and in an alloy it also counts how the atoms share the space.", "Our own script averages the atoms' charges, and gives any maximum of the density on a bond between two like atoms of a non-metal or metalloid to those atoms.", "Electrons between the atoms, as in an electride, count as an atom's unless the density has a maximum there.", "The values leave out spin–orbit coupling."], "structure": {"cell": {"a": 5.65, "b": 12.265, "c": 14.268}, "sites": [["Au", "8e", 0.25, 0.25, 0], ["Au", "16m", 0, 0.1184, 0.368], ["Au", "16m", 0, 0.1515, 0.163], ["Al", "8d", 0.25, 0, 0.25], ["Bi", "4a", 0, 0, 0]], "relaxed_in": "r²SCAN", "starting_structure": "a calculated one from the Alexandria database"}, "values": {"mean_charges_e": {"Au": -0.5, "Al": 2.1, "Bi": 0.83}, "charges_of_unlike_sites_e": {"Au1": -0.16, "Au2": -0.58, "Au3": -0.6}, "mean_basin_volumes_Å3": {"Au": 21.2, "Al": 5.4, "Bi": 24.2}}, "ground_state": {"method": "r²SCAN", "program": "our DFT code", "energy_above_hull_meV_per_atom": 65, "magnetic_order": "none"}, "run_times": {"this_property": ["Our DFT code, r²SCAN single point with Bader charges (13 atoms, 384 k-points): 17 s on 16 vCPUs (Intel Xeon)."]}}